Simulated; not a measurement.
{"formula": "Hf6Ni7Ga16", "space_group": "Fm-3m", "property": "Bader charges", "method": {"name": "r²SCAN, with Bader's analysis of the density", "program": "our DFT code", "known_error": "In our tests on over 100 crystals, our DFT code's and VASP's mean charges of an element differed by 0.01 e in the median, and by about 0.3 e at most, in perchlorates, where our DFT code's match a calculation with all the electrons."}, "notes": ["Sites are numbered by element in the order of the structure's list, and are given only where an element's atoms differ by 0.05 e or more.", "A Bader charge is not an oxidation state: in a salt it's usually smaller, and in an alloy it also counts how the atoms share the space.", "Our own script averages the atoms' charges, and gives any maximum of the density on a bond between two like atoms of a non-metal or metalloid to those atoms.", "Electrons between the atoms, as in an electride, count as an atom's unless the density has a maximum there.", "The values leave out spin–orbit coupling."], "structure": {"cell": {"a": 11.946}, "sites": [["Hf", "24e", 0.308, 0, 0], ["Ni", "4a", 0, 0, 0], ["Ni", "24d", 0, 0.25, 0.25], ["Ga", "32f", 0.1205, 0.1205, 0.1205], ["Ga", "32f", 0.3378, 0.3378, 0.3378]], "relaxed_in": "r²SCAN", "starting_structure": "a calculated one from the Materials Project"}, "values": {"mean_charges_e": {"Hf": 1.31, "Ni": -0.65, "Ga": -0.21}, "charges_of_unlike_sites_e": {"Ni1": -0.54, "Ni2": -0.67, "Ga1": 0.0, "Ga2": -0.41}, "mean_basin_volumes_Å3": {"Hf": 15.2, "Ni": 13.8, "Ga": 14.9}}, "ground_state": {"method": "r²SCAN", "program": "our DFT code", "energy_above_hull_meV_per_atom": 42, "magnetic_order": "none"}, "run_times": {"this_property": ["Our DFT code, r²SCAN single point with Bader charges (29 atoms, 6×6×6 k-mesh): 35 s on 16 vCPUs (AMD EPYC)."]}}